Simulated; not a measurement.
{"formula": "ZrRu2P2", "space_group": "I4/mmm", "property": "orbital make-up of the electronic states", "method": {"name": "r²SCAN, with Löwdin's projections of the states", "program": "our DFT code", "known_error": "In our tests on 61 crystals, our DFT code and VASP agreed within 0.05 eV on a centre and 1 point on a share nine times in ten, but another choice of orbitals often changes a share by 10 to 60% of itself, and typically moves a centre by 0.1 eV, or by 0.3 for an early metal's d and 0.7 for a metal's p."}, "notes": ["Our DFT code projects the states on free atoms' orbitals, made orthogonal by Löwdin's method, and our own script averages over energy, so counts and shares are approximate.", "A shell's centre is the mean energy of the middle 80% of its filled states, over all its element's atoms, and its marks are the means around their 10% and 90% points. Its count includes its share of the bonds, so a formally empty shell has one too.", "Energies are from the Fermi level, and states are counted down to −12 eV, or −17 for Zr 4d and P 3p. A shell may have gaps between its marks, so its centre is a mean and needn't be a level. Weight in a distant band can pull a mark far out, and the centre too.", "Densities of states are of both spins, and are converged to about 5%, except beside narrow peaks and in dips. Those at the Fermi level are averaged over about 0.1 eV, so beside a steep edge they take in its tail.", "The rest of the states lies in shells that aren't named, such as most elements' outer s, or in no orbital, as between the atoms. Most metals' empty p shells aren't projected on, so their neighbours' counts and shares take in part of that weight."], "values": {"filled_shells": {"Zr 4d": {"electrons_per_atom": 3.0, "centre_eV": -3.03, "lower_mark_eV": -7.8, "upper_mark_eV": -0.5}, "Ru 4d": {"electrons_per_atom": 7.5, "centre_eV": -3.47, "lower_mark_eV": -6.7, "upper_mark_eV": -1.1}, "P 3p": {"electrons_per_atom": 3.4, "centre_eV": -6.03, "lower_mark_eV": -8.5, "upper_mark_eV": -3.0}}, "states_at_the_fermi_level_per_eV_per_atom": 0.34, "mean_states_per_eV_per_atom_in_ranges_from_the_fermi_level": {"−1.5 to 0 eV": 0.47, "−0.3 to 0 eV": 0.36, "0 to 0.3 eV": 0.33, "0 to 1.5 eV": 0.64}, "shares_at_the_fermi_level_percent": {"Ru 4d": 43, "Zr 4d": 35, "P 3p": 10, "the rest": 12}, "states_at_the_fermi_level_per_eV_per_atom_of_its_element": {"Zr 4d": 0.59, "Ru 4d": 0.36, "P 3p": 0.087}}, "structure": {"cell": {"a": 3.952, "c": 9.356}, "sites": [["Zr", "2a", 0, 0, 0], ["Ru", "4d", 0, 0.5, 0.25], ["P", "4e", 0, 0, 0.3809]], "relaxed_in": "r²SCAN", "starting_structure": "a calculated one from the Alexandria database"}, "ground_state": {"method": "r²SCAN", "program": "our DFT code", "energy_above_hull_meV_per_atom": 63, "magnetic_order": "none"}, "notes_on_the_results": {"notes": ["Within 1.5 eV of the Fermi level the density of states, per eV and atom and averaged over about 0.1 eV, is highest (1.11) at +1.25 eV. Within 1.5 eV of the Fermi level it is lowest (0.32) at +0.25 eV."]}, "run_times": {"this_property": ["Our DFT code, r²SCAN single point with density of states (5 atoms, 10×10×10 k-mesh, 18×18×18 k-mesh for the density of states): 38 s on 4 vCPUs (Intel Xeon)."]}}